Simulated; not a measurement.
{"formula": "MgSc4Se5", "space_group": "I4/m", "property": "band gap", "method": {"name": "HSE06, without phonons or spin–orbit coupling", "program": "dft", "known_error": "In our tests HSE06 closed several narrow gaps, of up to 0.3 eV, and an optical one of 0.75 eV. A zero can also be false where the real crystal has a lower symmetry."}, "notes": ["The calculation keeps the crystal's symmetry, so it could miss a gap that needs orbitals or charges to order, or atoms to pair."], "values": {"band_gap_eV": 0.0}, "structure": {"cell": {"a": 8.646, "c": 5.458}, "sites": [["Mg", "2a", 0, 0, 0], ["Sc", "8h", 0.1961, 0.3998, 0], ["Se", "2b", 0, 0, 0.5], ["Se", "8h", 0.098, 0.706, 0]], "relaxed_in": "r²SCAN", "starting_structure": "a calculated one from the Alexandria database"}, "ground_state": {"method": "r²SCAN", "program": "dft", "energy_above_hull_meV_per_atom": 64, "band_gap_eV": 0.0, "magnetic_order": "none"}, "run_times": {"this_property": ["HSE06 single point with band energies (10 atoms, 5×5×5 k-mesh, bands at 8 k-points): 47 s on 16 vCPUs (Intel Xeon)."]}}